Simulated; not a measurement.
{"formula": "LaY6Te8", "space_group": "Fm-3m", "property": "electric field gradients and quadrupole couplings", "method": {"name": "r²SCAN+rVV10", "program": "dft", "known_error": "In our tests on 74 crystals, 83 quadrupole couplings of various elements lay typically 10% from the measured ones, and within 25% four times in five, though small ones can be far off."}, "notes": ["The gradients are for atoms at rest. Vzz is the tensor's principal value of largest size. A site's number counts its element's sites in the structure's order.", "Spin–orbit coupling is left out, which can move the gradients at and beside Te. In our tests it moved some heavy elements' by next to nothing, and Bi's in Bi₂Se₃ by over half."], "caution": "Some of these results are doubtful; see the notes after them.", "values": {"sites": {"La": {"Vzz_1e21_V_per_m2": 0.0}, "Y": {"Vzz_1e21_V_per_m2": -1.29, "asymmetry": 0.93}, "Te1": {"Vzz_1e21_V_per_m2": 0.0}, "Te2": {"Vzz_1e21_V_per_m2": -7.69, "asymmetry": 0.0, "Vzz_axis": "along ⟨100⟩ (towards a neighbouring La)"}}}, "structure": {"cell": {"a": 12.274}, "sites": [["La", "4a", 0, 0, 0], ["Y", "24d", 0, 0.25, 0.25], ["Te", "8c", 0.25, 0.25, 0.25], ["Te", "24e", 0.2633, 0, 0]], "relaxed_in": "r²SCAN+rVV10", "starting_structure": "a calculated one from the Alexandria database"}, "ground_state": {"method": "r²SCAN+rVV10", "program": "dft", "energy_above_hull_meV_per_atom": 31, "magnetic_order": "none"}, "notes_on_the_results": {"notes": ["By Löwdin's projections, Te2's p orbital along the axis of Vzz holds 1.55 electrons, and the two across it 1.52 each on average. These counts move charge from anions to cations, so they compare only between sites with like neighbours, and to about 0.03 electron. In our tests an imbalance of under 0.2 electron followed the gradient poorly.", "At Y, a coarser mesh of k-points may change the gradient by up to a quarter, or by 0.04 × 10²¹ V/m² where it is small.", "Where the asymmetry is near 1, Vzz's sign and axis say little."]}, "run_times": {"this_property": ["r²SCAN+rVV10 single point with electric field gradients (15 atoms, 432 k-points): 12 s on 16 vCPUs (AMD EPYC).", "r²SCAN+rVV10 single point with electric field gradients (15 atoms, 6×6×6 k-mesh): 28 s on 4 vCPUs (AMD EPYC).", "r²SCAN+rVV10 single point (15 atoms, 6×6×6 k-mesh): 44 s on 4 vCPUs (AMD EPYC).", "Together these used 8.0 vCPU-minutes."]}}